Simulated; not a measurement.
{"formula": "BaCoNpO5", "space_group": "C2/c", "property": "effective masses", "method": {"name": "r²SCAN+U without spin–orbit coupling or phonons, as the bare bands' conductivity masses, averaged over each edge's carriers at 300 K", "program": "The DFT code and BoltzTraP2 26.3.1", "known_error": "We have no test on magnets or on f bands, whose masses depend strongly on the functional and the U."}, "notes": ["A carrier's mass is the harmonic mean over directions.", "The distance to the next band is the least at one k-point, among the states within 0.1 eV of the edge.", "A density-of-states mass is that of one band with both spins which would hold as many carriers.", "The moments are held in their order, which a real crystal may have lost at 300 K. Another order, even of nearly the same energy, can halve or double a heavy mass.", "These masses can depend strongly on the U, and with the same U two codes differed by a quarter in one of our tests. Real carriers in such a crystal may hop as small polarons, which are left out.", "In reality an actinide's 5f bands are much changed by spin–orbit coupling and by correlation, which are left out, so the figures for any edge that is made of them are only a rough guide.", "The remaining notes are on the crystal's structure and ground state.", "A partly filled 5f shell has several states in r²SCAN, and a calculation can end in one that is up to 0.1 eV per atom above the lowest, with another gap and another ranking of the magnetic orders.", "The ground state's moments on neptunium are the spins alone, without the orbital moments that spin–orbit coupling brings. The real moments on neptunium, and their order, may be quite different, or they may vanish.", "r²SCAN puts the filled 5f levels of neptunium too high and the empty ones too low, so the real gap may be much wider than r²SCAN's, as it was by 1.5 to 2 eV in our tests of three dioxides.", "With spin–orbit coupling a gap in r²SCAN+U is usually too narrow, so it needn't be nearer the real one than the gap without.", "r²SCAN+U can choose the wrong magnetic order, or give one to a crystal that really has none."], "values": {"electron_mass_mₑ": 2.4, "electron_masses_by_direction_mₑ": {"at 2° from c": 1.1, "along b": 5.0, "at 2° from the normal to the bc plane": 8.0}, "electron_density_of_states_mass_mₑ": 1.8, "effective_density_of_conduction_states_at_300_K_per_cm3": 6.1e+19, "conduction_bottom_at": "Γ", "distance_to_the_next_conduction_band_of_its_spin_eV": 0.11, "distance_to_the_conduction_bottom_of_the_other_spin_eV": 0.31, "hole_mass_mₑ": 2.4, "hole_masses_by_direction_mₑ": {"along b": 1.9, "at 14° from a": 2.7, "at 14° from the normal to the ab plane": 2.9}, "hole_density_of_states_mass_mₑ": 1.4, "effective_density_of_valence_states_at_300_K_per_cm3": 4.4e+19, "valence_top_at": "Γ", "distance_to_the_next_valence_band_of_its_spin_eV": 0.24, "distance_to_the_valence_top_of_the_other_spin_eV": 0.24}, "structure": {"cell": {"a": 7.203, "b": 9.806, "c": 7.977, "beta": 113.38}, "sites": [["Ba", "4e", 0, 0.333, 0.25], ["Co", "4e", 0, 0.689, 0.25], ["Np", "4a", 0, 0, 0], ["O", "4e", 0, 0.0667, 0.25], ["O", "8f", 0.0899, 0.1948, 0.5954], ["O", "8f", 0.2058, 0.4402, 0.9095]], "relaxed_in": "r²SCAN+U (U = 2.3 eV on Co)", "starting_structure": "a calculated one from the Alexandria database"}, "ground_state": {"method": "r²SCAN+U", "program": "dft", "energy_above_hull_meV_per_atom": 56, "magnetic_order": "ferromagnetic"}, "run_times": {"this_property": ["r²SCAN+U single point with band energies, 5 runs (16 atoms, 180 k-points, spin-polarised): from 50 s (bands at 72 k-points) to 1.8 min (bands at 281 k-points) on 16 vCPUs (Intel Xeon), summing to 7.1 min.", "BoltzTraP2, band interpolation and Boltzmann transport (16 atoms, 13 bands, 525 irreducible k-points): 9 s on 4 vCPUs (AMD EPYC).", "Together these used 1.9 vCPU-hours."]}}